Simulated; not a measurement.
{"series": "Core levels after adsorption of CF3COOH on bare oxides", "what_changes": "the oxide", "about": "These values are gathered from the members' own records, and the series may have further members that aren't given here. A pair of members is compared in the methods that have both. The methods disagree on it if two put it in opposite orders, each by more than any stated margin, and it's otherwise too close to tell if one is within that margin. Signs are counted likewise. A percentage is null where the mean size is within the margin. Agreement between methods doesn't show that they're right.", "quantities": [{"quantity": "F 1s binding energy from the clean face's vacuum level, in eV", "methods_and_checks": ["Plane-wave PAW DFT in VASP 6.6.1, as the difference of total energies with and without a core hole, corrected on a surface for the hole's periodic images. Each functional takes the same structure, which r²SCAN+rVV10 in our DFT code relaxed, mostly from a learned potential's proposal. Each element's binding energies are tied to one measured line, so the functionals' agreement on their size shows little, and it's their changes between members that test them. The runs have a frozen core, and on our test molecules r²SCAN's 2p shifts of Al, Si, P and S were on average 6 to 7% larger than all-electron PySCF's, by up to 0.6 eV, and some metals' were off by as large a share or more. A small shift whose initial- and final-state parts nearly cancel can be off by a larger one. A member with unlike atoms of an element gives the sort that its note names. Unless the quantity names an element, that atom can be of another element from one member to the next, as the one that binds comes first. Outside metals each face has its own zero, its vacuum level, so a change of binding energy between faces includes that of their potentials, and spectra wouldn't show it as it stands. Members can differ in their site and coverage, and their own records have the known errors."], "members": [{"member": "bare α-Al₂O₃(0001)", "note": "1s of F in CF3COOH, bonded to C, and to Al of the surface; its sort is unchecked against measurements", "r²SCAN": 693.29, "HSE06": 693.27, "PBEsol": 693.22}, {"member": "bare anatase TiO₂(101)", "note": "1s of F in CF3COOH, bonded to C; its sort is unchecked against measurements", "r²SCAN": 693.68, "HSE06": 693.77, "PBEsol": 693.58}, {"member": "bare monoclinic ZrO₂(-111)", "note": "1s of F in CF3COOH, bonded to C; its sort is unchecked against measurements", "r²SCAN": 692.77, "HSE06": 692.77, "PBEsol": 692.75}, {"member": "bare monoclinic HfO₂(-111)", "note": "1s of F in CF3COOH, bonded to C; its sort is unchecked against measurements", "r²SCAN": 692.88, "HSE06": 692.89, "PBEsol": 692.86}], "agreement": {"margin": 0.1, "all methods": {"on_each_member's_sign": {"agree": 4, "disagree": 0}, "on_each_pair's_order": {"agree": 6, "disagree": 0}}, "HSE06 against r²SCAN": {"on_each_member's_sign": {"agree": 4, "disagree": 0}, "on_each_pair's_order": {"agree": 6, "disagree": 0}, "mean_difference": 0.02, "mean_absolute_difference_as_percent_of_the_mean_size": 0.0, "mean_absolute_difference_in_changes_between_members_as_percent_of_their_mean_size": 10.8}, "PBEsol against r²SCAN": {"on_each_member's_sign": {"agree": 4, "disagree": 0}, "on_each_pair's_order": {"agree": 6, "disagree": 0}, "mean_difference": -0.0525, "mean_absolute_difference_as_percent_of_the_mean_size": 0.0, "mean_absolute_difference_in_changes_between_members_as_percent_of_their_mean_size": 9.2}}}, {"quantity": "shift from free CF3COOH's F bonded to C, in eV", "methods_and_checks": ["Plane-wave PAW DFT in VASP 6.6.1, as the difference of total energies with and without a core hole, corrected on a surface for the hole's periodic images. Each functional takes the same structure, which r²SCAN+rVV10 in our DFT code relaxed, mostly from a learned potential's proposal. Each element's binding energies are tied to one measured line, so the functionals' agreement on their size shows little, and it's their changes between members that test them. The runs have a frozen core, and on our test molecules r²SCAN's 2p shifts of Al, Si, P and S were on average 6 to 7% larger than all-electron PySCF's, by up to 0.6 eV, and some metals' were off by as large a share or more. A small shift whose initial- and final-state parts nearly cancel can be off by a larger one. A member with unlike atoms of an element gives the sort that its note names. Unless the quantity names an element, that atom can be of another element from one member to the next, as the one that binds comes first. Outside metals each face has its own zero, its vacuum level, so a change of binding energy between faces includes that of their potentials, and spectra wouldn't show it as it stands. Members can differ in their site and coverage, and their own records have the known errors."], "members": [{"member": "bare α-Al₂O₃(0001)", "note": "1s of F in CF3COOH, bonded to C, and to Al of the surface; counted from free CF3COOH's F bonded to C; its sort is unchecked against measurements", "r²SCAN": -1.29, "HSE06": -1.35, "PBEsol": -1.32}, {"member": "bare anatase TiO₂(101)", "note": "1s of F in CF3COOH, bonded to C; counted from free CF3COOH's F bonded to C; its sort is unchecked against measurements", "r²SCAN": -0.89, "HSE06": -0.85, "PBEsol": -0.95}, {"member": "bare monoclinic ZrO₂(-111)", "note": "1s of F in CF3COOH, bonded to C; counted from free CF3COOH's F bonded to C; its sort is unchecked against measurements", "r²SCAN": -1.81, "HSE06": -1.84, "PBEsol": -1.79}, {"member": "bare monoclinic HfO₂(-111)", "note": "1s of F in CF3COOH, bonded to C; counted from free CF3COOH's F bonded to C; its sort is unchecked against measurements", "r²SCAN": -1.7, "HSE06": -1.73, "PBEsol": -1.68}], "agreement": {"margin": 0.1, "all methods": {"on_each_member's_sign": {"agree": 4, "disagree": 0}, "on_each_pair's_order": {"agree": 6, "disagree": 0}}, "HSE06 against r²SCAN": {"on_each_member's_sign": {"agree": 4, "disagree": 0}, "on_each_pair's_order": {"agree": 6, "disagree": 0}, "mean_difference": -0.02, "mean_absolute_difference_as_percent_of_the_mean_size": 2.8, "mean_absolute_difference_in_changes_between_members_as_percent_of_their_mean_size": 9.5}, "PBEsol against r²SCAN": {"on_each_member's_sign": {"agree": 4, "disagree": 0}, "on_each_pair's_order": {"agree": 6, "disagree": 0}, "mean_difference": -0.0125, "mean_absolute_difference_as_percent_of_the_mean_size": 2.3, "mean_absolute_difference_in_changes_between_members_as_percent_of_their_mean_size": 9.1}}}, {"quantity": "O 1s binding energy from the clean face's vacuum level, in eV", "methods_and_checks": ["Plane-wave PAW DFT in VASP 6.6.1, as the difference of total energies with and without a core hole, corrected on a surface for the hole's periodic images. Each functional takes the same structure, which r²SCAN+rVV10 in our DFT code relaxed, mostly from a learned potential's proposal. Each element's binding energies are tied to one measured line, so the functionals' agreement on their size shows little, and it's their changes between members that test them. The runs have a frozen core, and on our test molecules r²SCAN's 2p shifts of Al, Si, P and S were on average 6 to 7% larger than all-electron PySCF's, by up to 0.6 eV, and some metals' were off by as large a share or more. A small shift whose initial- and final-state parts nearly cancel can be off by a larger one. A member with unlike atoms of an element gives the sort that its note names. Unless the quantity names an element, that atom can be of another element from one member to the next, as the one that binds comes first. Outside metals each face has its own zero, its vacuum level, so a change of binding energy between faces includes that of their potentials, and spectra wouldn't show it as it stands. Members can differ in their site and coverage, and their own records have the known errors."], "members": [{"member": "bare α-Al₂O₃(0001)", "note": "1s of O in CF3COOH, bonded to C, and to Al of the surface; its sort is unchecked against measurements", "r²SCAN": 536.56, "HSE06": 536.52, "PBEsol": 536.62}, {"member": "bare anatase TiO₂(101)", "note": "1s of O in CF3COOH, bonded to C, and to Ti of the surface; its sort is unchecked against measurements", "r²SCAN": 538.26, "HSE06": 538.31, "PBEsol": 538.2}, {"member": "bare monoclinic ZrO₂(-111)", "note": "1s of O in CF3COOH, bonded to C, and to Zr of the surface; its sort is unchecked against measurements", "r²SCAN": 536.47, "HSE06": 536.45, "PBEsol": 536.55}, {"member": "bare monoclinic HfO₂(-111)", "note": "1s of O in CF3COOH, bonded to C, and to Hf of the surface; its sort is unchecked against measurements", "r²SCAN": 536.72, "HSE06": 536.69, "PBEsol": 536.8}], "agreement": {"margin": 0.1, "all methods": {"on_each_member's_sign": {"agree": 4, "disagree": 0}, "on_each_pair's_order": {"agree": 5, "disagree": 0, "too_close_to_tell": 1}}, "HSE06 against r²SCAN": {"on_each_member's_sign": {"agree": 4, "disagree": 0}, "on_each_pair's_order": {"agree": 5, "disagree": 0, "too_close_to_tell": 1}, "mean_difference": -0.01, "mean_absolute_difference_as_percent_of_the_mean_size": 0.0, "mean_absolute_difference_in_changes_between_members_as_percent_of_their_mean_size": 5.1}, "PBEsol against r²SCAN": {"on_each_member's_sign": {"agree": 4, "disagree": 0}, "on_each_pair's_order": {"agree": 5, "disagree": 0, "too_close_to_tell": 1}, "mean_difference": 0.04, "mean_absolute_difference_as_percent_of_the_mean_size": 0.0, "mean_absolute_difference_in_changes_between_members_as_percent_of_their_mean_size": 8.0}}}, {"quantity": "shift from free CF3COOH's O bonded to C, in eV", "methods_and_checks": ["Plane-wave PAW DFT in VASP 6.6.1, as the difference of total energies with and without a core hole, corrected on a surface for the hole's periodic images. Each functional takes the same structure, which r²SCAN+rVV10 in our DFT code relaxed, mostly from a learned potential's proposal. Each element's binding energies are tied to one measured line, so the functionals' agreement on their size shows little, and it's their changes between members that test them. The runs have a frozen core, and on our test molecules r²SCAN's 2p shifts of Al, Si, P and S were on average 6 to 7% larger than all-electron PySCF's, by up to 0.6 eV, and some metals' were off by as large a share or more. A small shift whose initial- and final-state parts nearly cancel can be off by a larger one. A member with unlike atoms of an element gives the sort that its note names. Unless the quantity names an element, that atom can be of another element from one member to the next, as the one that binds comes first. Outside metals each face has its own zero, its vacuum level, so a change of binding energy between faces includes that of their potentials, and spectra wouldn't show it as it stands. Members can differ in their site and coverage, and their own records have the known errors."], "members": [{"member": "bare α-Al₂O₃(0001)", "note": "1s of O in CF3COOH, bonded to C, and to Al of the surface; counted from free CF3COOH's O bonded to C; its sort is unchecked against measurements", "HSE06": -2.97, "PBEsol": -2.86}, {"member": "bare anatase TiO₂(101)", "note": "1s of O in CF3COOH, bonded to C, and to Ti of the surface; counted from free CF3COOH's O bonded to C; its sort is unchecked against measurements", "r²SCAN": -1.21, "HSE06": -1.18, "PBEsol": -1.28}, {"member": "bare monoclinic ZrO₂(-111)", "note": "1s of O in CF3COOH, bonded to C, and to Zr of the surface; counted from free CF3COOH's O bonded to C; its sort is unchecked against measurements", "r²SCAN": -3.0, "HSE06": -3.05, "PBEsol": -2.93}, {"member": "bare monoclinic HfO₂(-111)", "note": "1s of O in CF3COOH, bonded to C, and to Hf of the surface; counted from free CF3COOH's O bonded to C; its sort is unchecked against measurements", "r²SCAN": -2.74, "HSE06": -2.81, "PBEsol": -2.68}]}, {"quantity": "C 1s binding energy from the clean face's vacuum level, in eV", "methods_and_checks": ["Plane-wave PAW DFT in VASP 6.6.1, as the difference of total energies with and without a core hole, corrected on a surface for the hole's periodic images. Each functional takes the same structure, which r²SCAN+rVV10 in our DFT code relaxed, mostly from a learned potential's proposal. Each element's binding energies are tied to one measured line, so the functionals' agreement on their size shows little, and it's their changes between members that test them. The runs have a frozen core, and on our test molecules r²SCAN's 2p shifts of Al, Si, P and S were on average 6 to 7% larger than all-electron PySCF's, by up to 0.6 eV, and some metals' were off by as large a share or more. A small shift whose initial- and final-state parts nearly cancel can be off by a larger one. A member with unlike atoms of an element gives the sort that its note names. Unless the quantity names an element, that atom can be of another element from one member to the next, as the one that binds comes first. Outside metals each face has its own zero, its vacuum level, so a change of binding energy between faces includes that of their potentials, and spectra wouldn't show it as it stands. Members can differ in their site and coverage, and their own records have the known errors."], "members": [{"member": "bare α-Al₂O₃(0001)", "note": "1s of C in CF3COOH, bonded to 2 O and C, and to O of the surface; its sort is unchecked against measurements", "r²SCAN": 294.79, "HSE06": 294.98, "PBEsol": 294.66}, {"member": "bare anatase TiO₂(101)", "note": "1s of C in CF3COOH, bonded to 2 O and C; its own record has a doubt; its sort is unchecked against measurements. Its energy was slow to settle, probably as electrons drifted into a level that the hole pulls down, so every functional's value may include some or all of that transfer.", "r²SCAN": 295.08, "HSE06": 295.5, "PBEsol": 294.82}, {"member": "bare monoclinic ZrO₂(-111)", "note": "1s of C in CF3COOH, bonded to 2 O and C, and to O of the surface; its sort is unchecked against measurements", "r²SCAN": 294.63, "HSE06": 294.85, "PBEsol": 294.52}, {"member": "bare monoclinic HfO₂(-111)", "note": "1s of C in CF3COOH, bonded to 2 O and C, and to O of the surface; its sort is unchecked against measurements", "r²SCAN": 294.81, "HSE06": 295.03, "PBEsol": 294.69}], "agreement": {"margin": 0.1, "all methods": {"on_each_member's_sign": {"agree": 4, "disagree": 0}, "on_each_pair's_order": {"agree": 5, "disagree": 0, "too_close_to_tell": 1}}, "HSE06 against r²SCAN": {"on_each_member's_sign": {"agree": 4, "disagree": 0}, "on_each_pair's_order": {"agree": 5, "disagree": 0, "too_close_to_tell": 1}, "mean_difference": 0.263, "mean_absolute_difference_as_percent_of_the_mean_size": 0.1, "mean_absolute_difference_in_changes_between_members_as_percent_of_their_mean_size": 50.4}, "PBEsol against r²SCAN": {"on_each_member's_sign": {"agree": 4, "disagree": 0}, "on_each_pair's_order": {"agree": 5, "disagree": 0, "too_close_to_tell": 1}, "mean_difference": -0.155, "mean_absolute_difference_as_percent_of_the_mean_size": 0.1, "mean_absolute_difference_in_changes_between_members_as_percent_of_their_mean_size": 33.6}}}, {"quantity": "shift from free CF3COOH's C bonded to 2 O and C, in eV", "methods_and_checks": ["Plane-wave PAW DFT in VASP 6.6.1, as the difference of total energies with and without a core hole, corrected on a surface for the hole's periodic images. Each functional takes the same structure, which r²SCAN+rVV10 in our DFT code relaxed, mostly from a learned potential's proposal. Each element's binding energies are tied to one measured line, so the functionals' agreement on their size shows little, and it's their changes between members that test them. The runs have a frozen core, and on our test molecules r²SCAN's 2p shifts of Al, Si, P and S were on average 6 to 7% larger than all-electron PySCF's, by up to 0.6 eV, and some metals' were off by as large a share or more. A small shift whose initial- and final-state parts nearly cancel can be off by a larger one. A member with unlike atoms of an element gives the sort that its note names. Unless the quantity names an element, that atom can be of another element from one member to the next, as the one that binds comes first. Outside metals each face has its own zero, its vacuum level, so a change of binding energy between faces includes that of their potentials, and spectra wouldn't show it as it stands. Members can differ in their site and coverage, and their own records have the known errors."], "members": [{"member": "bare α-Al₂O₃(0001)", "note": "1s of C in CF3COOH, bonded to 2 O and C, and to O of the surface; counted from free CF3COOH's C bonded to 2 O and C; its sort is unchecked against measurements", "r²SCAN": -1.61, "HSE06": -1.67, "PBEsol": -1.58}, {"member": "bare anatase TiO₂(101)", "note": "1s of C in CF3COOH, bonded to 2 O and C; counted from free CF3COOH's C bonded to 2 O and C; its own record has a doubt; its sort is unchecked against measurements. Its energy was slow to settle, probably as electrons drifted into a level that the hole pulls down, so every functional's value may include some or all of that transfer.", "r²SCAN": -1.32, "HSE06": -1.15, "PBEsol": -1.42}, {"member": "bare monoclinic ZrO₂(-111)", "note": "1s of C in CF3COOH, bonded to 2 O and C, and to O of the surface; counted from free CF3COOH's C bonded to 2 O and C; its sort is unchecked against measurements", "r²SCAN": -1.77, "HSE06": -1.8, "PBEsol": -1.72}, {"member": "bare monoclinic HfO₂(-111)", "note": "1s of C in CF3COOH, bonded to 2 O and C, and to O of the surface; counted from free CF3COOH's C bonded to 2 O and C; its sort is unchecked against measurements", "r²SCAN": -1.59, "HSE06": -1.62, "PBEsol": -1.55}], "agreement": {"margin": 0.1, "all methods": {"on_each_member's_sign": {"agree": 4, "disagree": 0}, "on_each_pair's_order": {"agree": 5, "disagree": 0, "too_close_to_tell": 1}}, "HSE06 against r²SCAN": {"on_each_member's_sign": {"agree": 4, "disagree": 0}, "on_each_pair's_order": {"agree": 5, "disagree": 0, "too_close_to_tell": 1}, "mean_difference": 0.0125, "mean_absolute_difference_as_percent_of_the_mean_size": 4.6, "mean_absolute_difference_in_changes_between_members_as_percent_of_their_mean_size": 50.4}, "PBEsol against r²SCAN": {"on_each_member's_sign": {"agree": 4, "disagree": 0}, "on_each_pair's_order": {"agree": 5, "disagree": 0, "too_close_to_tell": 1}, "mean_difference": 0.005, "mean_absolute_difference_as_percent_of_the_mean_size": 3.5, "mean_absolute_difference_in_changes_between_members_as_percent_of_their_mean_size": 33.6}}}, {"quantity": "shift from free CF3COOH's O bonded to H and C, in eV", "methods_and_checks": ["Plane-wave PAW DFT in VASP 6.6.1, as the difference of total energies with and without a core hole, corrected on a surface for the hole's periodic images. Each functional takes the same structure, which r²SCAN+rVV10 in our DFT code relaxed, mostly from a learned potential's proposal. Each element's binding energies are tied to one measured line, so the functionals' agreement on their size shows little, and it's their changes between members that test them. The runs have a frozen core, and on our test molecules r²SCAN's 2p shifts of Al, Si, P and S were on average 6 to 7% larger than all-electron PySCF's, by up to 0.6 eV, and some metals' were off by as large a share or more. A small shift whose initial- and final-state parts nearly cancel can be off by a larger one. A member with unlike atoms of an element gives the sort that its note names. Unless the quantity names an element, that atom can be of another element from one member to the next, as the one that binds comes first. Outside metals each face has its own zero, its vacuum level, so a change of binding energy between faces includes that of their potentials, and spectra wouldn't show it as it stands. Members can differ in their site and coverage, and their own records have the known errors."], "members": [{"member": "bare α-Al₂O₃(0001)", "note": "1s of O in CF3COOH, bonded to H and C; counted from free CF3COOH's O bonded to H and C; its sort is unchecked against measurements", "r²SCAN": -4.03, "HSE06": -4.08, "PBEsol": -3.98}, {"member": "bare anatase TiO₂(101)", "note": "1s of O in CF3COOH, bonded to H and C; counted from free CF3COOH's O bonded to H and C; its sort is unchecked against measurements", "r²SCAN": -2.28, "HSE06": -2.23, "PBEsol": -2.32}, {"member": "bare monoclinic ZrO₂(-111)", "note": "1s of O in CF3COOH, bonded to H and C, and to Zr of the surface; counted from free CF3COOH's O bonded to H and C; its sort is unchecked against measurements", "r²SCAN": -3.43, "HSE06": -3.41, "PBEsol": -3.37}, {"member": "bare monoclinic HfO₂(-111)", "note": "1s of O in CF3COOH, bonded to H and C, and to Hf of the surface; counted from free CF3COOH's O bonded to H and C; its sort is unchecked against measurements", "r²SCAN": -3.29, "HSE06": -3.28, "PBEsol": -3.23}], "agreement": {"margin": 0.1, "all methods": {"on_each_member's_sign": {"agree": 4, "disagree": 0}, "on_each_pair's_order": {"agree": 6, "disagree": 0}}, "HSE06 against r²SCAN": {"on_each_member's_sign": {"agree": 4, "disagree": 0}, "on_each_pair's_order": {"agree": 6, "disagree": 0}, "mean_difference": 0.0075, "mean_absolute_difference_as_percent_of_the_mean_size": 1.0, "mean_absolute_difference_in_changes_between_members_as_percent_of_their_mean_size": 5.8}, "PBEsol against r²SCAN": {"on_each_member's_sign": {"agree": 4, "disagree": 0}, "on_each_pair's_order": {"agree": 6, "disagree": 0}, "mean_difference": 0.0325, "mean_absolute_difference_as_percent_of_the_mean_size": 1.6, "mean_absolute_difference_in_changes_between_members_as_percent_of_their_mean_size": 5.8}}}, {"quantity": "shift from free CF3COOH's C bonded to 3 F and C, in eV", "methods_and_checks": ["Plane-wave PAW DFT in VASP 6.6.1, as the difference of total energies with and without a core hole, corrected on a surface for the hole's periodic images. Each functional takes the same structure, which r²SCAN+rVV10 in our DFT code relaxed, mostly from a learned potential's proposal. Each element's binding energies are tied to one measured line, so the functionals' agreement on their size shows little, and it's their changes between members that test them. The runs have a frozen core, and on our test molecules r²SCAN's 2p shifts of Al, Si, P and S were on average 6 to 7% larger than all-electron PySCF's, by up to 0.6 eV, and some metals' were off by as large a share or more. A small shift whose initial- and final-state parts nearly cancel can be off by a larger one. A member with unlike atoms of an element gives the sort that its note names. Unless the quantity names an element, that atom can be of another element from one member to the next, as the one that binds comes first. Outside metals each face has its own zero, its vacuum level, so a change of binding energy between faces includes that of their potentials, and spectra wouldn't show it as it stands. Members can differ in their site and coverage, and their own records have the known errors."], "members": [{"member": "bare α-Al₂O₃(0001)", "note": "1s of C in CF3COOH, bonded to 3 F and C; counted from free CF3COOH's C bonded to 3 F and C; its own record has a doubt; its sort is unchecked against measurements. Its energy was slow to settle, probably as electrons drifted into a level that the hole pulls down, so every functional's value may include some or all of that transfer.", "r²SCAN": -1.62, "HSE06": -1.47, "PBEsol": -1.6}, {"member": "bare anatase TiO₂(101)", "note": "1s of C in CF3COOH, bonded to 3 F and C; counted from free CF3COOH's C bonded to 3 F and C; its sort is unchecked against measurements", "r²SCAN": -1.07, "HSE06": -1.01, "PBEsol": -1.14}, {"member": "bare monoclinic ZrO₂(-111)", "note": "1s of C in CF3COOH, bonded to 3 F and C; counted from free CF3COOH's C bonded to 3 F and C; its sort is unchecked against measurements", "r²SCAN": -2.22, "HSE06": -2.24, "PBEsol": -2.18}, {"member": "bare monoclinic HfO₂(-111)", "note": "1s of C in CF3COOH, bonded to 3 F and C; counted from free CF3COOH's C bonded to 3 F and C; its sort is unchecked against measurements", "r²SCAN": -2.08, "HSE06": -2.1, "PBEsol": -2.04}], "agreement": {"margin": 0.1, "all methods": {"on_each_member's_sign": {"agree": 4, "disagree": 0}, "on_each_pair's_order": {"agree": 6, "disagree": 0}}, "HSE06 against r²SCAN": {"on_each_member's_sign": {"agree": 4, "disagree": 0}, "on_each_pair's_order": {"agree": 6, "disagree": 0}, "mean_difference": 0.0425, "mean_absolute_difference_as_percent_of_the_mean_size": 3.6, "mean_absolute_difference_in_changes_between_members_as_percent_of_their_mean_size": 15.1}, "PBEsol against r²SCAN": {"on_each_member's_sign": {"agree": 4, "disagree": 0}, "on_each_pair's_order": {"agree": 6, "disagree": 0}, "mean_difference": 0.0075, "mean_absolute_difference_as_percent_of_the_mean_size": 2.4, "mean_absolute_difference_in_changes_between_members_as_percent_of_their_mean_size": 9.0}}}, {"quantity": "shift from the substrate's own line, of a surface atom that the species has changed, in eV", "methods_and_checks": ["Plane-wave PAW DFT in VASP 6.6.1, as the difference of total energies with and without a core hole, corrected on a surface for the hole's periodic images. Each functional takes the same structure, which r²SCAN+rVV10 in our DFT code relaxed, mostly from a learned potential's proposal. Each element's binding energies are tied to one measured line, so the functionals' agreement on their size shows little, and it's their changes between members that test them. The runs have a frozen core, and on our test molecules r²SCAN's 2p shifts of Al, Si, P and S were on average 6 to 7% larger than all-electron PySCF's, by up to 0.6 eV, and some metals' were off by as large a share or more. A small shift whose initial- and final-state parts nearly cancel can be off by a larger one. A member with unlike atoms of an element gives the sort that its note names. Unless the quantity names an element, that atom can be of another element from one member to the next, as the one that binds comes first. Outside metals each face has its own zero, its vacuum level, so a change of binding energy between faces includes that of their potentials, and spectra wouldn't show it as it stands. Members can differ in their site and coverage, and their own records have the known errors."], "members": [{"member": "bare α-Al₂O₃(0001)", "note": "1s of surface O bonded to 2 Al, and to C of the species; its sort is unchecked against measurements", "r²SCAN": 1.55, "HSE06": 1.64, "PBEsol": 1.5}, {"member": "bare anatase TiO₂(101)", "note": "2p3/2 of surface Ti bonded to 5 O, and to O of the species; its sort is unchecked against measurements", "r²SCAN": 0.12, "HSE06": 0.1, "PBEsol": 0.1}, {"member": "bare monoclinic ZrO₂(-111)", "note": "3d5/2 of surface Zr bonded to 5 O, and to O of the species; its sort is unchecked against measurements", "r²SCAN": -0.06, "HSE06": -0.05, "PBEsol": -0.06}, {"member": "bare monoclinic HfO₂(-111)", "note": "4f7/2 of surface Hf bonded to 5 O, and to O of the species; its sort is unchecked against measurements", "r²SCAN": -0.04, "HSE06": -0.02, "PBEsol": -0.03}], "agreement": {"margin": 0.1, "all methods": {"on_each_member's_sign": {"agree": 1, "disagree": 0, "too_close_to_tell": 3}, "on_each_pair's_order": {"agree": 5, "disagree": 0, "too_close_to_tell": 1}}, "HSE06 against r²SCAN": {"on_each_member's_sign": {"agree": 1, "disagree": 0, "too_close_to_tell": 3}, "on_each_pair's_order": {"agree": 5, "disagree": 0, "too_close_to_tell": 1}, "mean_difference": 0.025, "mean_absolute_difference_as_percent_of_the_mean_size": 7.9, "mean_absolute_difference_in_changes_between_members_as_percent_of_their_mean_size": 6.8}, "PBEsol against r²SCAN": {"on_each_member's_sign": {"agree": 1, "disagree": 0, "too_close_to_tell": 3}, "on_each_pair's_order": {"agree": 5, "disagree": 0, "too_close_to_tell": 1}, "mean_difference": -0.015, "mean_absolute_difference_as_percent_of_the_mean_size": 4.5, "mean_absolute_difference_in_changes_between_members_as_percent_of_their_mean_size": 4.0}}}]}